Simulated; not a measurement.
{"formula": "SrMn2As2", "space_group": "P-3m1", "property": "relaxed structure and ground state", "method": {"name": "SCAN", "program": "VASP 6.6.1", "in_general": "The crystal is relaxed with density functional theory in VASP, a plane-wave PAW code, using SCAN, a meta-GGA functional, with spin. DFT starts from a learned potential's guess (PET-MAD or PET-OMat) where that lies near the starting structure, and from the starting structure too where the guess goes far. A few collinear magnetic orders are tried wherever a moment survives, and the relaxation keeps the starting symmetry unless such an order lowers it. All this is at 0 K, for perfectly ordered crystals, without zero-point energy, spin–orbit coupling, a Hubbard U or long-range dispersion forces. VASP gives the energies, forces and stresses, and our own optimiser moves the atoms and the cell, with the stress corrected for the finite cutoff."}, "structure": {"cell": {"a": 4.264, "c": 7.225}, "sites": [["Sr", "1a", 0, 0, 0], ["Mn", "2d", "1/3", "2/3", 0.3833], ["As", "2d", "1/3", "2/3", 0.7282]], "relaxed_in": "SCAN", "starting_structure": "a calculated one from the Materials Project", "before_relaxation": {"space_group": "P-3m1", "cell": {"a": 4.076, "c": 7.351}, "sites": [["Sr", "1a", 0, 0, 0], ["Mn", "2d", "1/3", "2/3", 0.3877], ["As", "2d", "1/3", "2/3", 0.718]]}}, "values": {"volume_Å3_per_atom": 22.76, "density_g_per_cm3": 5.07, "formation_energy_eV_per_atom": -0.848, "band_gap_eV": 0.26, "least_direct_gap_eV": 1.13, "magnetic_order": "antiferromagnetic", "net_spin_moment_μB_per_formula_unit": 0.0, "largest_atomic_spin_moment_μB": 4.01}, "notes_on_the_results": {"notes": ["Relaxed SrMn₂As₂: space group P-3m1, 5 atoms in the primitive cell, 22.76 Å³ per atom, 5.07 g/cm³", "Neighbours: Sr has 6 As at 3.15 Å [SrAs₆ octahedron, angles 85 to 95°]. Mn has 4 As (1 at 2.49 and 3 at 2.59 Å) and 3 Mn at 2.98 Å [MnAs₄ tetrahedron]. As has 4 Mn (1 at 2.49 and 3 at 2.59 Å) and 3 Sr at 3.15 Å. The shortest Sr–Mn distance is 3.71 Å.", "Formation energy: −0.848 eV per atom, from fcc Sr (space group Fm-3m, ferromagnetic in SCAN, unlike the real metal), antiferromagnetic δ-Mn (space group Im-3m, not its usual form) and grey As (space group R-3m).", "Magnetism: antiferromagnetic, with no net moment. Spins are opposed in all of the Mn–Mn pairs at 2.98 Å and in none at 4.26 Å. The spins form alternating (001) layers, 1.7 to 5.5 Å apart. The moments within atomic spheres, whose radii are about 0.4 of each atom's shortest bond and so grow with it, are Mn ±4.01 μB.", "This is the lowest state found from ten collinear starts. On the structure relaxed from parallel spins, rougher runs with fewer k-points give the states these energies in meV per Mn, by the share of Mn–Mn pairs that are opposed: this order (all at 3.11 Å, all at 5.32 Å and all at 6.01 Å), −288; all at 3.11 Å, all at 5.32 Å and none at 6.01 Å, −277; 2/3 at 3.11 Å, 1/3 at 5.32 Å and 1/3 at 6.01 Å, −271; 2/3 at 3.11 Å, 1/3 at 5.32 Å and 2/3 at 6.01 Å, −269; parallel, 0. With each relaxed and with the full k-points, this state lies 335 meV per Mn below parallel spins. The list leaves out further states, from −266 up.", "Band gap (SCAN): 0.26 eV, indirect, from Γ to M. The least direct gap is 1.13 eV, at Γ."]}, "run_times": {"this_calculation": ["The learned potential PET-OMat, first guess at the structure, which DFT may not use (5 atoms): 8 s on 4 vCPUs (Intel Xeon).", "VASP, SCAN single point, 4 runs (5 atoms, spin-polarised, light settings): from 2.9 min (75 k-points) to 6.8 min (288 k-points) on 4 vCPUs, summing to 20 min.", "VASP, SCAN single point, 10 runs (spin-polarised): from 3.4 min (10 atoms, 144 k-points, light settings) to 27 min (20 atoms, 72 k-points, light settings) on 16 vCPUs, summing to 1.7 h.", "The learned potential PET-OMat, finite-difference Hessian to precondition DFT's relaxation, 5 runs: from 10 s to 12 s (both of those: 5 atoms) on 4 vCPUs (AMD EPYC), summing to 54 s.", "VASP, SCAN relaxation, 5 runs (spin-polarised): from 10 min (5 atoms, 196 k-points, 3 steps) to 27 min (10 atoms, 48 k-points, 4 steps) on 16 vCPUs (AMD EPYC), summing to 86 min.", "VASP, SCAN single point with band energies (5 atoms, 196 k-points, bands at 200 k-points, spin-polarised): 7.1 min on 16 vCPUs (AMD EPYC).", "Together these used 53 vCPU-hours."]}}